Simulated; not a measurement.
{"material": "amorphous Zr₄₈Si₂₆Hf₁₇La₉ oxide", "nominal_atomic_percent": {"Hf": 5.75, "La": 3.05, "O": 66.16, "Si": 8.8, "Zr": 16.24}, "how_its_cells_were_made": "The learned potential PET-MAD-S 1.6 cooled 6 melts of about 100 atoms (starting temperature 3900 to 4300 K) at 86 to 95 K/ps, with its pressure corrected to DFT's, to 45% of their starting temperature, and then to 300 K in a few ps. VASP, in r²SCAN+rVV10 without spin, then relaxed each glass's atoms and volume at 0 K. Springs kept the hot anions from pairing. So fast a quench leaves more disorder than a real glass has, and the composition may really crystallise or unmix.", "cell": "Number 3 of 6. One cell's values scatter about the glass's.", "atoms_in_the_cell": {"Hf": 6, "La": 4, "O": 66, "Si": 8, "Zr": 16}, "structure": {"method": "A learned potential's quench, last relaxed in r²SCAN+rVV10 by our DFT code.", "cubic_cell_side_angstrom": 10.903, "positions_angstrom": {"Hf": [[7.84, 5.74, 0.08], [0.59, 2.97, 2.3], [2.9, 7.66, 6.98], [5.03, 8.11, 4.61], [10.6, 1.75, 5.23], [5.14, 0.81, 7.42]], "La": [[0.51, 10.23, 7.88], [3.22, 1.63, 10.55], [0.74, 5.21, 5.03], [8.97, 8.52, 2.4]], "O": [[8.53, 2.65, 5.32], [1.11, 1.84, 0.72], [1.63, 6.43, 9.79], [0.0, 7.73, 1.09], [9.2, 9.41, 8.41], [8.79, 6.2, 3.91], [5.75, 4.11, 8.32], [0.19, 3.27, 6.77], [9.06, 8.83, 5.0], [6.63, 2.05, 1.86], [4.0, 2.13, 8.29], [5.31, 3.11, 10.75], [9.61, 2.34, 1.71], [9.47, 5.23, 1.08], [6.46, 1.53, 9.15], [3.87, 6.2, 8.64], [2.79, 4.67, 3.95], [4.43, 3.7, 2.28], [4.97, 6.61, 3.2], [5.96, 2.4, 6.21], [6.66, 3.86, 3.95], [7.64, 4.75, 6.64], [4.34, 8.18, 10.39], [10.42, 4.8, 9.5], [6.18, 6.37, 9.71], [1.23, 8.7, 6.19], [6.97, 0.95, 4.09], [7.61, 7.4, 7.58], [4.09, 9.79, 3.7], [1.94, 5.88, 7.16], [6.56, 9.36, 4.24], [4.83, 7.79, 6.65], [3.88, 10.75, 6.29], [2.22, 3.9, 8.94], [7.43, 7.03, 1.67], [3.11, 2.51, 5.7], [4.09, 5.66, 0.36], [4.32, 1.49, 3.73], [8.25, 0.5, 10.58], [8.25, 2.6, 7.73], [4.76, 5.0, 5.91], [10.02, 5.88, 6.69], [2.42, 9.92, 10.9], [4.76, 0.32, 1.02], [4.53, 10.56, 9.31], [6.95, 9.21, 9.51], [7.74, 3.93, 9.95], [8.8, 7.24, 9.96], [2.5, 7.47, 1.96], [2.6, 8.91, 8.5], [1.49, 9.7, 3.65], [9.57, 0.45, 6.57], [9.43, 0.7, 3.93], [6.64, 6.79, 5.17], [10.4, 3.49, 3.95], [1.85, 0.93, 8.81], [0.37, 7.31, 4.06], [10.23, 1.1, 9.18], [1.38, 4.73, 1.59], [7.03, 9.96, 1.65], [7.0, 10.83, 7.0], [1.26, 0.8, 6.15], [1.28, 1.67, 3.68], [6.7, 4.65, 1.46], [10.56, 10.22, 1.29], [2.91, 7.63, 4.87]], "Si": [[6.38, 3.19, 9.46], [7.4, 3.12, 6.39], [3.48, 9.39, 9.77], [1.43, 8.37, 4.6], [2.31, 5.46, 8.72], [5.75, 3.35, 1.42], [4.65, 6.61, 10.11], [8.13, 8.27, 8.89]], "Zr": [[4.46, 3.5, 4.57], [2.84, 0.5, 4.64], [8.39, 0.59, 8.46], [8.08, 10.59, 5.26], [9.63, 4.28, 7.88], [0.22, 5.88, 0.29], [8.16, 2.38, 3.28], [3.32, 5.7, 2.23], [5.89, 5.85, 7.26], [6.38, 10.63, 10.8], [5.6, 0.0, 2.91], [1.42, 9.07, 1.57], [2.15, 2.37, 7.49], [6.92, 5.79, 3.28], [8.63, 7.03, 5.73], [10.15, 0.96, 0.29]]}}, "density": {"method": "The volume that VASP's r²SCAN+rVV10 gave after the learned potential's quench.", "known_error": "It was 4% from the measured density (root mean square) in 45 oxide glasses and dense films.", "g_per_cm3": 5.59}, "thermal_conductivity": {"method": "Calculated by the harmonic theory of Allen and Feldman, in r²SCAN+rVV10 without spin, by our plane-wave PAW DFT code. That relaxed the cell's atoms again at its volume, to 0.003 eV/Å, and found its force constants by perturbation theory, at 500 eV and Γ. They were interpolated to 4×4×4 wavevectors, with the long-ranged forces of the Born charges. A mode's diffusivity sums its couplings to the others by the heat flux, and we gave that sum's delta function a Gaussian's standard deviation of 1.2 meV, which is four spacings of the lower half of the modes. The modes have Bose–Einstein statistics, and the structure is frozen at every temperature. Anharmonicity, the long free paths of sound waves, any electrons' heat and a film's interfaces are left out.", "known_error": "It usually reads low, and it failed its check on films. For about 55 bulk oxide glasses at room temperature, it gave a median 0.8 of the measured value, and 0.65 to 1.1 for eight in ten. About a quarter of those were measured as diffusivities, which we multiplied by our own heat capacities. For 19 oxide and nitride films the median was 0.8 too, but that range was 0.5 to 1.6, and it predicted the changes between one laboratory's films no better than assuming none. In–Zn and In–Ga–Zn oxides read 0.45 to 0.75, and no oxide of Hf or Zr could be checked. Other temperatures are nearly unchecked, and the cold values can be much lower still, as Si₃N₄'s was at 100 K.", "at_300_k_w_per_m_k": 0.77, "along_x_y_and_z_at_300_k_w_per_m_k": [0.802, 0.716, 0.794], "by_temperature_w_per_m_k": {"100 K": 0.384, "150 K": 0.533, "200 K": 0.64, "250 K": 0.716, "300 K": 0.77, "400 K": 0.839, "500 K": 0.878, "600 K": 0.901}}, "dielectric_response": {"method": "Perturbation theory in r²SCAN+rVV10 by our DFT code, on a shifted 2×2×2 mesh, with the ions' part from the harmonic modes at Γ. One soft mode can dominate that part in a cell.", "known_error": "These weren't themselves checked against measurements. In 356 oxide cells both constants were a median 2% above those of a method in VASP, whose static constant erred by about 25% against measured oxides. That one was 1.6 to 1.8 times too high for five of nine films with much La or Zr, and only 0.4 to 0.6 of the four highest measured constants, those of Nb₂O₅, SrTa₂O₆, LaLuO₃ and a bismuth borate.", "electronic_dielectric_constant": 3.96, "static_dielectric_constant": 16.8, "mean_born_charges_e": {"Hf": 4.73, "La": 4.29, "O": -2.32, "Si": 3.57, "Zr": 4.96}}, "run_times": ["r²SCAN+rVV10 relaxation, perturbation theory with a field and Allen–Feldman sums in our DFT code (100 atoms): 558 s on 16 vCPUs (AMD EPYC)."]}